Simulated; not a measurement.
{"formula": "Pt2SbTe3", "space_group": "P-3m1", "property": "Mössbauer parameters", "of": {"nucleus": "121Sb"}, "method": {"name": "r²SCAN+rVV10", "program": "dft", "known_error": "In our tests its isomer shifts missed 16 measured ones by 0.5 mm/s on average, and its quadrupole couplings missed 83 measured ones of various elements, three of them Sb's, by 10% in the median."}, "notes": ["The parameters are for atoms at rest. Velocities are for the γ ray of 37.13 keV. The coupling is eQVzz, for the ground level's tabulated quadrupole moment Q of −543 mb (Stone, IAEA, INDC(NDS)-0833, 2021).", "The isomer shift is against InSb, from the density at the nucleus by a straight line that is fitted to the measured shifts of 16 sites. In our tests that line put InSb itself at +0.47 mm/s, and not at zero. How well it ranks similar crystals hasn't been tested.", "Spin–orbit coupling is left out, which can move the gradients at and beside Pt, Sb and Te. In our tests it moved some heavy elements' by next to nothing, and Bi's in Bi₂Se₃ by over half."], "structure": {"cell": {"a": 8.087, "c": 5.18}, "sites": [["Pt", "1a", 0, 0, 0], ["Pt", "3e", 0.5, 0, 0], ["Sb", "2d", "1/3", "2/3", 0.2723], ["Te", "6i", 0.1702, 0.8298, 0.7433]], "relaxed_in": "r²SCAN+rVV10", "starting_structure": "a calculated one from the Alexandria database"}, "values": {"sites": {"Sb": {"isomer_shift_mm_per_s": -1.92, "quadrupole_coupling_mm_per_s": -5.33, "Vzz_1e21_V_per_m2": 12.2, "asymmetry": 0, "Vzz_axis": "along c"}}}, "ground_state": {"method": "r²SCAN+rVV10", "program": "dft", "energy_above_hull_meV_per_atom": 42, "magnetic_order": "none"}, "notes_on_the_results": {"notes": ["By Löwdin's projections, Sb's valence shell holds 1.83 s and 3.29 p electrons, of which the p orbital along the axis of Vzz holds 1.02 electrons, and the two across it 1.13 each on average. These counts move charge from anions to cations, so they compare only between sites with like neighbours, and to about 0.03 electron. In our tests an imbalance of under 0.2 electron followed the gradient poorly. In a few test crystals an s electron was worth about −19 mm/s of shift, and a p electron +1."]}, "run_times": {"this_property": ["r²SCAN+rVV10 single point with electric field gradients, 2 runs (12 atoms): 11 s (288 k-points) and 14 s (768 k-points) on 16 vCPUs (AMD EPYC).", "r²SCAN+rVV10 single point (12 atoms, 288 k-points): 15 s on 16 vCPUs (AMD EPYC).", "Together these used 11 vCPU-minutes."]}}